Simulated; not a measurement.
{"formula": "MnF2", "space_group": "P4_2/mnm", "property": "the optical frequencies, with the atoms that move in each", "method": {"name": "lattice dynamics at Γ, starting from the crystal as relaxed in OFR2", "program": "VASP 6.6.1", "run_in": "OFR2", "as_run": ["VASP calculated the vibrations at Γ from displacements in OFR2, for the relaxed crystal, in its magnetic order."], "in_general": "The harmonic frequencies at the zone centre of the primitive cell are calculated in the ground state's own method and magnetic order, for a metal or an insulator. They leave out the longitudinal shift, anharmonicity and the rest of the zone, so they can't show that a crystal is stable. Against 15 or more crystals' measurements, r²SCAN's and HSE06's highest frequency was typically 2 or 3% off, more if soft. Our DFT code gives the force constants, or VASP the forces on displaced atoms, from which our own scripts take them. The scripts impose the crystal's symmetry and the acoustic sum rule, and find the modes."}, "values": {"lowest_optical_vibration_at_Γ_in_cm⁻¹": 45, "highest_vibration_at_Γ_without_the_longitudinal_shift_in_cm⁻¹": 464}, "structure": {"cell": {"a": 4.838, "c": 3.281}, "sites": [["Mn", "2a", 0, 0, 0], ["F", "4f", 0.3037, 0.3037, 0]], "relaxed_in": "OFR2", "starting_structure": "a measured one from the Crystallography Open Database"}, "notes_on_the_results": {"notes": ["VASP calculated the vibrations at Γ from displacements in OFR2, for the relaxed crystal, in its magnetic order.", "Optical vibrations at Γ in cm⁻¹, each with the element that has the largest share of its kinetic energy: 45 (100% F), 110 (77% Mn), 143 (×2, 75% F), 207 (100% F), 222 (×2, 100% F), 252 (×2, 98% Mn), 268 (59% F), 312 (77% F), 315 (100% F), 357 (×2, 82% F), 464 (100% F). In a polar crystal these are the transverse frequencies.", "Each element's frequency in cm⁻¹, if one of its atoms moved in every primitive cell, all in step, with the other atoms held, as a root mean square over sites and directions: Mn 201 and F 261. That leaves out the forces between an atom and its own copies, the nearest 3.3 Å away, so an atom that moved alone could be far faster. The root mean square of all the frequencies at Γ, with the three acoustic ones as zero, is 243 cm⁻¹."]}, "run_times": {"this_calculation": ["VASP, OFR2 forces in one displaced cell for Γ phonons, 8 runs (6 atoms, 180 k-points, spin-polarised): 61 s to 3.0 min each on 16 vCPUs (AMD EPYC), summing to 15 min."]}}